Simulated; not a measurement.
{"material": "amorphous Zn₇₅Sn₁₆Ge₉ oxide", "nominal_atomic_percent": {"Ge": 4.0, "O": 55.56, "Sn": 7.11, "Zn": 33.33}, "how_its_cells_were_made": "The learned potential PET-MAD-S 1.6 cooled 6 melts of about 99 atoms (starting temperature 2400 to 2600 K) at 53 to 58 K/ps, with its pressure corrected to DFT's, to 45% of their starting temperature, and then to 300 K in a few ps. VASP, in r²SCAN+rVV10 without spin, then relaxed each glass's atoms and volume at 0 K. Springs kept the hot anions from pairing. So fast a quench leaves more disorder than a real glass has, and the composition may really crystallise or unmix.", "cell": "Number 5 of 6. One cell's values scatter about the glass's.", "atoms_in_the_cell": {"Ge": 4, "O": 55, "Sn": 7, "Zn": 33}, "structure": {"method": "A learned potential's quench, last relaxed in r²SCAN+rVV10 by our DFT code.", "cubic_cell_side_angstrom": 10.613, "positions_angstrom": {"Ge": [[2.63, 9.36, 1.08], [3.19, 9.82, 5.61], [3.16, 1.98, 9.73], [6.43, 8.3, 7.77]], "O": [[5.83, 7.17, 3.24], [0.97, 4.3, 8.27], [3.71, 3.63, 9.55], [10.5, 9.9, 7.71], [0.28, 5.18, 5.68], [8.55, 8.72, 2.33], [9.12, 10.17, 10.33], [3.22, 6.38, 9.53], [7.59, 3.47, 2.61], [7.09, 0.81, 1.3], [3.2, 5.94, 4.06], [2.1, 1.51, 8.43], [1.55, 9.87, 5.01], [4.96, 8.08, 8.71], [6.09, 2.08, 7.23], [8.23, 0.35, 5.74], [5.82, 5.65, 10.31], [9.78, 0.63, 3.21], [3.87, 10.37, 1.95], [9.7, 8.59, 4.65], [4.82, 2.97, 1.91], [5.5, 4.8, 4.61], [4.14, 0.66, 5.63], [6.43, 10.17, 3.95], [0.34, 1.88, 6.01], [8.38, 6.08, 0.92], [1.93, 2.1, 3.23], [2.64, 9.65, 9.99], [1.4, 7.15, 6.92], [5.99, 4.63, 7.47], [8.26, 3.62, 6.01], [8.38, 5.98, 4.03], [3.0, 9.46, 7.35], [6.54, 7.51, 6.18], [10.03, 2.13, 0.86], [7.11, 3.15, 10.05], [4.62, 0.98, 9.73], [6.14, 10.01, 7.44], [0.43, 4.47, 0.26], [7.62, 8.05, 9.03], [10.38, 3.72, 3.28], [2.23, 1.87, 0.6], [5.97, 2.25, 4.6], [8.82, 4.93, 8.65], [3.32, 7.81, 1.46], [0.43, 6.67, 2.39], [1.04, 9.61, 1.77], [9.03, 2.08, 8.53], [10.55, 7.1, 9.49], [3.11, 3.64, 6.05], [5.86, 8.82, 0.85], [4.1, 8.64, 4.7], [9.33, 7.42, 7.08], [2.62, 4.6, 1.71], [3.98, 6.28, 6.69]], "Sn": [[6.19, 0.59, 5.78], [7.57, 3.43, 7.93], [8.42, 9.98, 3.96], [5.05, 3.43, 6.07], [1.09, 3.25, 1.77], [10.52, 5.98, 7.73], [4.9, 6.77, 4.98]], "Zn": [[7.78, 4.28, 0.9], [7.63, 6.21, 9.68], [4.08, 4.39, 3.09], [5.29, 3.78, 0.14], [1.52, 10.26, 8.53], [10.2, 3.42, 9.45], [6.32, 1.95, 2.7], [10.28, 5.61, 3.83], [4.66, 5.5, 8.53], [9.6, 0.89, 7.05], [10.54, 8.44, 2.87], [0.31, 8.65, 6.21], [2.15, 4.94, 10.02], [7.41, 4.3, 4.39], [3.46, 1.61, 2.26], [10.32, 6.31, 0.59], [0.88, 0.96, 4.35], [1.71, 2.83, 7.05], [8.21, 1.42, 10.34], [2.97, 7.53, 7.99], [4.42, 10.05, 8.59], [7.69, 9.31, 0.66], [5.42, 0.11, 0.63], [2.27, 5.55, 5.8], [9.1, 2.34, 2.65], [8.38, 7.11, 5.52], [2.36, 6.44, 2.38], [7.58, 6.93, 2.5], [5.17, 8.96, 2.85], [10.37, 0.23, 1.06], [9.52, 8.7, 8.92], [4.76, 7.31, 0.06], [10.07, 3.45, 5.38]]}}, "density": {"method": "The volume that VASP's r²SCAN+rVV10 gave after the learned potential's quench.", "known_error": "It was 4% from the measured density (root mean square) in 45 oxide glasses and dense films.", "g_per_cm3": 5.78}, "thermal_conductivity": {"method": "Calculated by the harmonic theory of Allen and Feldman, in r²SCAN+rVV10 without spin, by our plane-wave PAW DFT code. That relaxed the cell's atoms again at its volume, to 0.003 eV/Å, and found its force constants by perturbation theory, at 500 eV and Γ. They were interpolated to 4×4×4 wavevectors, with the long-ranged forces of the Born charges. A mode's diffusivity sums its couplings to the others by the heat flux, and we gave that sum's delta function a Gaussian's standard deviation of 0.98 meV, which is four spacings of the lower half of the modes. The modes have Bose–Einstein statistics, and the structure is frozen at every temperature. Anharmonicity, the long free paths of sound waves, any electrons' heat and a film's interfaces are left out.", "known_error": "It usually reads low, and it failed its check on films. For about 55 bulk oxide glasses at room temperature, it gave a median 0.8 of the measured value, and 0.65 to 1.1 for eight in ten. About a quarter of those were measured as diffusivities, which we multiplied by our own heat capacities. For 19 oxide and nitride films the median was 0.8 too, but that range was 0.5 to 1.6, and it predicted the changes between one laboratory's films no better than assuming none. In–Zn and In–Ga–Zn oxides read 0.45 to 0.75, and no oxide of Hf or Zr could be checked. Other temperatures are nearly unchecked, and the cold values can be much lower still, as Si₃N₄'s was at 100 K.", "at_300_k_w_per_m_k": 0.797, "along_x_y_and_z_at_300_k_w_per_m_k": [0.803, 0.829, 0.759], "by_temperature_w_per_m_k": {"100 K": 0.476, "150 K": 0.611, "200 K": 0.699, "250 K": 0.757, "300 K": 0.797, "400 K": 0.845, "500 K": 0.87, "600 K": 0.885}}, "dielectric_response": {"method": "Perturbation theory in r²SCAN+rVV10 by our DFT code, on a shifted 2×2×2 mesh, with the ions' part from the harmonic modes at Γ. One soft mode can dominate that part in a cell.", "known_error": "These weren't themselves checked against measurements. In 356 oxide cells both constants were a median 2% above those of a method in VASP, whose static constant erred by about 25% against measured oxides. That one was 1.6 to 1.8 times too high for five of nine films with much La or Zr, and only 0.4 to 0.6 of the four highest measured constants, those of Nb₂O₅, SrTa₂O₆, LaLuO₃ and a bismuth borate.", "electronic_dielectric_constant": 4.1, "static_dielectric_constant": 12.0, "mean_born_charges_e": {"Ge": 3.31, "O": -2.02, "Sn": 3.89, "Zn": 2.14}}, "run_times": ["r²SCAN+rVV10 relaxation, perturbation theory with a field and Allen–Feldman sums in our DFT code (99 atoms): 699 s on 16 vCPUs (AMD EPYC)."]}